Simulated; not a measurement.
{"formula": "MoSi2", "space_group": "P6_222", "property": "a dopant's or impurity's charge states, levels and formation energy", "of": {"defect": "interstitial K"}, "series": ["Guests between the atoms in MoSi2 (P6_222)", "K between the atoms in different crystals"], "results": {"r²SCAN": {"method": {"name": "r²SCAN supercell at one k-point, searched from several starting structures in PBEsol, corrected for its size, and set against HSE06's band edges", "program": "VASP 6.6.1 for the supercells and the alignment of the band edges, and our DFT code for the host's permittivities, gap in HSE06 and competing phases, with our own scripts for the search, the relaxations and the size correction", "known_error": "As it's run here, against 10 measured levels of interstitials (all in Si or Ge), this method was 0.08 eV off on average, or 7% of the gap (18% at worst), where guessing mid-gap is 27% off. Any that it didn't find in the gap (2) count as at its edge. That passed our mark. For impurities of all sorts it missed our pass mark in Ge, since it lacked over a fifth of the levels and it often mistook the change from one guest to another: 29 levels were 24% of the gap off on average, and mostly too high. The tests of the method as it's run here weren't blind: the calculation, and our rules for which values count, were refined after results on those cases had been seen, though nothing was fitted to them. Formation energies were checked only for 8 interstitial 3d metals in Si, and were 0.43 eV (16%) from measured ones on average, and mostly too low.", "formation_energies": "They are VASP's, and aren't shifted to our DFT code's, since no repeat in that code gave one. Only one of the host's elements is set by our DFT code's formation energy of the host. VASP's PAW files here are lighter, and on 247 binary compounds such files' formation energies differed from our DFT code's by 2% on average, but by up to 0.6 eV an ion in oxides."}, "values": {"stable_charges": null, "transition_levels": null, "formation_energy_with_fermi_level_at_valence_band_top_eV": null, "formation_energy_with_fermi_level_in_mid_gap_eV": null}}, "HSE06": {"method": {"name": "HSE06 supercell at one k-point, with the atoms relaxed from where r²SCAN left them after a search in PBEsol, and corrected for its size", "program": "Our DFT code, after the semilocal runs in VASP 6.6.1, with our own scripts for the search, the relaxations and the size correction", "known_error": "As it's run here, against 9 measured levels of interstitials (all in Si or Ge), this method was 0.13 eV off on average, or 12% of the gap (28% at worst), where guessing mid-gap is 26% off. Any that it didn't find in the gap (2) count as at its edge. That missed our pass mark, since it lacked over a fifth of the levels. It gave no value for 1 more. For impurities of all sorts it missed our pass mark in Ge, since it lacked over a fifth of the levels and it often mistook the change from one guest to another: 30 levels were 24% of the gap off on average, and mostly too high. The tests of the method as it's run here weren't blind: the calculation, and our rules for which values count, were refined after results on those cases had been seen, though nothing was fitted to them."}, "values": {"stable_charges": null, "transition_levels": null}}, "DD-RSH-CAM": {"method": {"name": "DD-RSH-CAM supercell at one k-point, with the atoms relaxed from where r²SCAN left them after a search in PBEsol, and corrected for its size", "program": "Our DFT code, after the semilocal runs in VASP 6.6.1, with our own scripts for the search, the relaxations and the size correction", "known_error": "As it's run here, against 9 measured levels of interstitials (all in Si or Ge), this method was 0.23 eV off on average, or 20% of the gap (54% at worst), and mostly too high, where guessing mid-gap is 26% off. Any that it didn't find in the gap (2) count as at its edge. That missed our pass mark, since it lacked over a fifth of the levels. It gave no value for 1 more. For impurities of all sorts it missed our pass mark in Ge, since it lacked over a fifth of the levels and it often mistook the change from one guest to another: 30 levels were 23% of the gap off on average, and mostly too high. The tests of the method as it's run here weren't blind: the calculation, and our rules for which values count, were refined after results on those cases had been seen, though nothing was fitted to them."}, "values": {"stable_charges": null, "transition_levels": null}}}, "agreement": "No functional gave this defect settled charges or levels, so there are none to compare.", "explaining_quantities": {"about": "These are for the first supercell, and the charges that came out stable, except those whose energy is only an estimate. Each functional relaxes from the last one's structure, and stops once it's predicted to gain under 8 meV more (16 in r²SCAN, after its first step), so distances may be a few hundredths of an Å off its own minimum, or still the last one's. One k-point can split bonds that should be equal, by as much as 6% for a soft centre in a narrow gap, and so a splitting of that size doesn't show a real distortion. A guest's move off its site may be false too. Orbitals are Kohn–Sham ones at the supercell's one k-point, which misses the band edges, and count from that functional's own valence-band top with no correction for the cell's charge, so they aren't transition levels. The nearest atoms needn't all be bonded.", "host_band_edges_on_r²SCAN's_structure_with_the_mean_potentials_aligned": {"r²SCAN": {"valence_band_top_eV": 0.0, "conduction_band_bottom_eV": 0.16}, "HSE06": {"valence_band_top_eV": -0.21, "conduction_band_bottom_eV": 0.32}}, "r²SCAN": {"moments_and_shares": "within VASP's atomic spheres", "by_charge": {"+1": {"is_settled": false, "nearest_atoms_Å": {"Si": [2.66, 2.7, 2.71, 2.75, 2.8, 2.91, 3.06], "Mo": [2.75, 2.75, 2.77, 2.79, 2.83]}, "largest_move_of_a_host_atom_Å": 2.87, "the_cell's_moment_μB": 0, "highest_filled_orbital": {"eV": -0.27, "percent_on_the_guest": 1}, "lowest_empty_orbital": {"eV": 0.28, "percent_on_the_guest": 1}}, "-3": {"is_settled": false, "nearest_atoms_Å": {"Si": [2.55, 2.59, 2.65, 2.71, 2.74, 2.82, 2.95], "Mo": [2.71, 2.75, 2.79, 2.96, 3.04]}, "largest_move_of_a_host_atom_Å": 2.36, "the_cell's_moment_μB": 0, "highest_filled_orbital": {"eV": -0.17, "percent_on_the_guest": 1}, "lowest_empty_orbital": {"eV": 0.4, "percent_on_the_guest": 1}}}}, "HSE06": {"moments_and_shares": "Hirshfeld's and Voronoi's, in our DFT code", "by_charge": {"+1": {"is_settled": false, "nearest_atoms_Å": {"Si": [2.65, 2.69, 2.7, 2.74, 2.79, 2.91, 3.06], "Mo": [2.75, 2.76, 2.77, 2.79, 2.84]}, "largest_move_of_a_host_atom_Å": 2.88, "the_cell's_moment_μB": 0, "highest_filled_orbital": {"eV": -0.3, "percent_on_the_guest": 1}, "lowest_empty_orbital": {"eV": 0.62, "percent_on_the_guest": 1}}, "-3": {"is_settled": false, "nearest_atoms_Å": {"Si": [2.53, 2.58, 2.64, 2.7, 2.73, 2.82, 2.95], "Mo": [2.7, 2.76, 2.79, 2.96, 3.05]}, "largest_move_of_a_host_atom_Å": 2.34, "the_cell's_moment_μB": 0, "highest_filled_orbital": {"eV": -0.24, "percent_on_the_guest": 1}, "lowest_empty_orbital": {"eV": 0.76, "percent_on_the_guest": 1}}}}, "DD-RSH-CAM": {"moments_and_shares": "Hirshfeld's and Voronoi's, in our DFT code", "by_charge": {"+1": {"is_settled": false, "nearest_atoms_Å": {"Si": [2.65, 2.69, 2.7, 2.74, 2.79, 2.91, 3.06], "Mo": [2.76, 2.77, 2.78, 2.8, 2.83]}, "largest_move_of_a_host_atom_Å": 2.87, "the_cell's_moment_μB": 0, "highest_filled_orbital": {"eV": -0.3, "percent_on_the_guest": 1}, "lowest_empty_orbital": {"eV": 0.43, "percent_on_the_guest": 1}}, "-3": {"is_settled": false, "nearest_atoms_Å": {"Si": [2.53, 2.58, 2.64, 2.71, 2.73, 2.82, 2.95], "Mo": [2.7, 2.75, 2.79, 2.96, 3.05]}, "largest_move_of_a_host_atom_Å": 2.34, "the_cell's_moment_μB": 0, "highest_filled_orbital": {"eV": -0.21, "percent_on_the_guest": 1}, "lowest_empty_orbital": {"eV": 0.56, "percent_on_the_guest": 1}}}}}, "structure": {"host": {"relaxed_in": "r²SCAN", "relaxed_by": "our DFT code", "cell": {"a": 4.584, "c": 6.577}, "sites": [["Mo", "3c", 0.5, 0, 0], ["Si", "6i", 0.1639, 0.3278, 0]], "starting_structure": "a calculated one from the Materials Project"}, "defect_in_r²SCAN": {"supercell_vectors_Å": [[0.0, -7.94, -6.577], [0.0, -7.94, 6.577], [-9.168, 0.0, -6.577]], "the_16_nearest_atoms_from_the_guest_by_charge_Å": {"+1, not settled": [["Si", -1.17, -0.69, -2.29], ["Si", 0.01, 1.4, 2.31], ["Si", -2.31, 1.43, 0.01], ["Mo", 1.26, 0.68, -2.35], ["Mo", -2.35, -1.43, -0.01], ["Si", 0.08, -2.75, 0.02], ["Mo", 0.14, -1.41, 2.38], ["Mo", 0.03, 2.79, 0.07], ["Si", 2.38, 1.47, -0.19], ["Mo", 2.45, -1.41, -0.05], ["Si", 2.25, 0.27, 1.82], ["Si", -2.17, 0.0, 2.16], ["Si", -1.05, 1.93, -2.14], ["Si", 1.18, -1.98, -2.18], ["Mo", -3.37, 0.71, -2.17], ["Si", 1.19, 3.25, -2.21]], "-3, not settled": [["Si", -0.49, -1.85, -1.68], ["Si", 1.14, 0.6, 2.25], ["Si", -0.05, 2.64, -0.15], ["Mo", 2.37, 1.3, -0.06], ["Si", 2.21, -1.57, -0.17], ["Si", -1.21, 0.52, -2.4], ["Mo", -1.29, -0.85, 2.28], ["Mo", -2.49, 1.25, -0.16], ["Si", -2.36, -1.55, -0.06], ["Si", -1.21, 1.75, 2.04], ["Mo", 1.25, -0.69, -2.6], ["Mo", -0.12, -3.03, 0.19], ["Si", 1.06, 1.81, -2.27], ["Si", 1.08, -2.1, 2.12], ["Mo", 1.08, 3.2, 2.09], ["Mo", 3.37, -0.81, 2.06]]}}}, "notes": {"on all the methods": ["Charges from +1 to −3 were calculated, in a supercell of 72 atoms whose images lie 10.3 Å apart. There, at one mean-value k-point, away from Γ, VASP relaxed 23 defect structures with PBEsol, and then, with r²SCAN, the best at each charge that the defect held. A relaxation stops, often at its first step in the second functional, once it is predicted to gain under 4 meV more in the first or 8 meV in the second (16 after its first step), and that gain is counted. One that runs out of steps may have up to 50 meV left. The size correction (after Kumagai and Oba) uses a static permittivity of 47 to 55 by axis. That permittivity may not be converged.", "At a charge of −2 at least one starting structure didn't settle, or moved atoms too far out for this cell, and is left out. At a charge of −3 the defect has more electrons than its kind usually holds. The extra electrons may be trapped on the host's atoms beside it, and no run shows whether they would be lower if trapped far away.", "Only its likeliest places were calculated, so a lower one may have been missed.", "A guest that takes a host atom's site, and leaves that atom between the others, can count as this defect too, but the search often misses such forms. The values aren't compared with those of the two as separate defects, which may cost less.", "At a charge of +1 and −3 it has in effect taken one Si's site in the first supercell, so the atom without a site is the host's.", "Only the nearest neighbours are listed, so longer bonds may be left out.", "Every value leaves out spin–orbit coupling, which in r²SCAN hardly changes the host's gap.", "The host was relaxed with its symmetry kept. On a coarser k-mesh that both codes took, VASP's gap with the supercell's PAW files differs from our DFT code's in HSE06 by +0.002 eV (+0.4%), and in DD-RSH-CAM by −0.005 eV (−1.4%).", "DD-RSH-CAM's share of exact exchange comes from the electronic permittivity in r²SCAN, and wasn't made self-consistent. Fitted to the screening in the random-phase approximation on r²SCAN's bands, its inverse range is 1.50 Å⁻¹.", "The search can miss a lower structure. In the quickest 59 settled defects of a random sample, twelve further random starting structures at each charge that they held lowered the least energy at some Fermi level by over 0.1 eV in 8, in r²SCAN's first supercell, and by up to 1.3 eV (26% of that gap). This record's search had no such random structures.", "These energies are the first supercell's alone, at one k-point. ", "To scale any error here, 0.1 eV is 19% of this crystal's gap in HSE06. The tests and other runs of ours that the methods' notes cite mostly used earlier builds of the programs."], "on r²SCAN": ["At a charge of −1, HSE06's search found another spin lower, by up to 0.33 eV. That may not have been run or counted in r²SCAN, so its energy there may be too high, and a level wrong or missing.", "The band edges are HSE06's, by our DFT code, 0.5 eV apart, with the top placed by VASP. Aligned by the mean electrostatic potential, HSE06's valence-band top lies 0.21 eV below r²SCAN's, and its conduction-band bottom 0.16 eV above r²SCAN's, whose gap is 0.16 eV with the supercell's settings. Unless it is said below, a deep level stays put while those edges move, so its depth changes by that edge's shift.", "The defect's levels aren't settled, since at a charge of −2 a rearrangement reached the far half of the cell. Started from the same rearrangement, the perfect supercell gains nothing that matters in PBEsol, so the rearrangement is the defect's own, and reaches too far for this cell.", "The study goes on without counting those runs of the defect, so none of the numbers below is settled. As the Fermi level rises through the gap, the defect's charge goes from +1 to −3. (+1/−3) isn't settled: at a charge of −2, a state that holds its hole may be missing. The charge of +1 may not be stable at all, since the state at a charge of −2 may lie lower.", "At a charge of +1, it has 9 Si at 2.66 to 3.17 Å and 5 Mo at 2.75 to 2.83 Å, and one Si atom has moved 2.9 Å away from it. At a charge of −3, it has 8 Si at 2.55 to 3.09 Å and 5 Mo at 2.71 to 3.04 Å, and one Si atom has moved 2.4 Å away from it.", "Formation energy, not settled: 13.33 eV with the Fermi level in mid-gap (13.06 eV at the valence-band top and 12.88 eV at the conduction-band bottom), under the conditions of growth that favour the defect most, with a chemical potential, counted from the element at 0 K, of 0.00 eV for K, in equilibrium with elemental K.", "These further numbers aren't settled. A state at a charge of −2 isn't counted, since a rearrangement reached the far half of the cell. If it is counted, then by r²SCAN's own states, at +1, 0, −1, −2 and −3, (+1/−2) lies 0.24 eV below the conduction-band bottom, and (−2/−3) lies 0.02 eV below the conduction-band bottom.", "The chemical potentials rest on energies at 0 K in r²SCAN, by our DFT code, of the elements, the host and any competing phases, each relaxed within its symmetry and searched for lower magnetic states in small cells. Those phases were picked from lists of known and predicted crystals by earlier calculations and learned potentials' estimates, so one may have been missed. Unmeasured cells that seem to be only the host with a little of the guest weren't counted."], "on HSE06": ["The defect's levels aren't settled, since at a charge of −2 a rearrangement reached the far half of the cell. Started from the same rearrangement, the perfect supercell gains nothing that matters in PBEsol, so the rearrangement is the defect's own, and reaches too far for this cell. The study goes on without counting those runs of the defect, so none of the numbers below is settled.", "Our DFT code then relaxed the perfect cell and six of the defect's structures in HSE06, on the same lattice. The perfect cell's atoms hardly moved. The valence-band top and the gap of 0.54 eV are HSE06's by our DFT code for the crystal's own cell, whose atoms were relaxed likewise, but on a k-mesh and with its symmetry kept. That hardly changed the gap.", "At each structure's end our DFT code searched for a lower electronic state, with the net spin free. The atoms were held in that search, so it can miss a state that is lower only once they have moved. At a charge of −1 the state that counts is that search's, with no net spin, and lies 0.33 eV below the state with two unpaired electrons from which the search began, which is part of its gain on relaxing.", "As the Fermi level rises through the gap, the defect's charge goes from +1 to −3. (+1/−3) isn't settled: at a charge of −2, a state that holds its hole may be missing. Whatever that state's energy, the charges −1 and −3 cross 0.10 eV above the valence-band top and 0.44 eV below the conduction-band bottom. The charge of +1 may not be stable at all, since the state at a charge of −2 may lie lower.", "Counting from the valence-band top, the study from r²SCAN's energies, in the same gap, has (+1/−3) unsettled at 0.36 eV.", "At a charge of +1, it has 9 Si at 2.65 to 3.17 Å and 5 Mo at 2.75 to 2.84 Å, and one Si atom has moved 2.9 Å away from it. At a charge of −3, it has 7 Si at 2.53 to 2.95 Å and 5 Mo at 2.70 to 3.05 Å, and one Si atom has moved 2.3 Å away from it.", "The defect's own relaxation in HSE06 gained 0.01 eV at +1, 0.01 eV at 0, 0.35 eV at −1 and 0.02 eV at −3.", "At a charge of 0 the defect can capture a hole from the valence-band top, which frees 0.39 eV. Its luminescence isn't settled, since its levels aren't, so these numbers are only for information. The atoms then move, by 3.8 amu^½ Å in mass-weighted distance, and give 0.30 eV to phonons, so the emission peaks at 0.09 eV. Of that relaxation, 0.05 eV is the correction for the cell's size, mostly for the ions' polarisation beyond it. The motion and its forces are only those within the cell. By the forces that set off that motion, the phonons' mean energy is 29 meV, and so the Huang–Rhys factor is 10. That makes the band 0.22 eV wide at half its height in the cold, and 0.31 eV at 300 K. The two states' parabolas cross 0.01 eV up, which is the classical barrier to capture without light. Any error in HSE06's gap passes into these energies. This capture is at the level (+1/0), 0.39 eV above the valence-band top and 0.15 eV below the conduction-band bottom. That isn't among the levels above, since the state at a charge of 0 misses being stable by 0.18 eV where it comes nearest. In that state, with one unpaired electron and 53% of the atoms' spin on two Si and six Mo, it has 9 Si at 2.61 to 3.16 Å and 5 Mo at 2.73 to 2.89 Å, and one Si atom has moved 2.6 Å away from it.", "These further numbers aren't settled. A state at a charge of −2 isn't counted, since a rearrangement reached the far half of the cell before the hybrid's own relaxation. A state at a charge of −2 isn't counted, since a carrier is held only weakly or loosely, and a distortion that wasn't calculated might trap it. If they are counted, then by HSE06's own states, at +1, 0, −1, −2 and −3, the metastable (−2/−3) lies 0.18 eV above the valence-band top, (+1/−3) lies 0.21 eV above the valence-band top, the uncounted state at a charge of −2 misses being stable by 0.03 eV and the uncounted state at a charge of −2 misses being stable by 0.59 eV."], "on DD-RSH-CAM": ["The defect's levels aren't settled, since at a charge of −2 a rearrangement reached the far half of the cell. Started from the same rearrangement, the perfect supercell gains nothing that matters in PBEsol, so the rearrangement is the defect's own, and reaches too far for this cell. The study goes on without counting those runs of the defect, so none of the numbers below is settled.", "Our DFT code then relaxed the perfect cell and six of the defect's structures in DD-RSH-CAM, on the same lattice. The perfect cell's atoms hardly moved. The valence-band top and the gap of 0.36 eV are DD-RSH-CAM's by our DFT code for the crystal's own cell, whose atoms were relaxed likewise, but on a k-mesh and with its symmetry kept. That hardly changed the gap. DD-RSH-CAM's share of exact exchange falls from 100% at short range to 4% at long range, which is the inverse of the crystal's electronic permittivity, and is half way between at 0.3 Å. Where a band edge is made of d levels whose shell isn't full, DD-RSH-CAM's gap can be far too wide: by 1 to 3 eV in the monoxides from MnO to NiO (Liu et al., 2020, J. Phys.: Condens. Matter 32, 015502). In our tests it is 0.7 eV too wide in TiO₂, whose shell is empty, and in LiCoO₂, whose cobalt has no moment, it is 6.5 eV where HSE06 gives 4.2.", "At each structure's end our DFT code searched for a lower electronic state, with the net spin free. The atoms were held in that search, so it can miss a state that is lower only once they have moved. At a charge of −1 the state that counts is that search's, with no net spin, and lies 0.26 eV below the state with two unpaired electrons from which the search began, which is part of its gain on relaxing.", "As the Fermi level rises through the gap, the defect's charge goes from +1 to −3. (+1/−3) isn't settled: at a charge of −2, a state that holds its hole may be missing. Whatever that state's energy, the charges −1 and −3 cross 0.05 eV above the valence-band top and 0.31 eV below the conduction-band bottom. The charge of +1 may not be stable at all, since the state at a charge of −2 may lie lower.", "Counting from the valence-band top, the study from r²SCAN's energies, in HSE06's gap of 0.5 eV, has (+1/−3) unsettled at 0.36 eV.", "At a charge of +1, it has 9 Si at 2.65 to 3.17 Å and 5 Mo at 2.76 to 2.83 Å, and one Si atom has moved 2.9 Å away from it. At a charge of −3, it has 7 Si at 2.53 to 2.95 Å and 5 Mo at 2.70 to 3.05 Å, and one Si atom has moved 2.3 Å away from it.", "The defect's own relaxation in DD-RSH-CAM gained 0.01 eV at +1, 0.01 eV at 0, 0.27 eV at −1 and 0.01 eV at −3.", "These further numbers aren't settled. A state at a charge of −2 isn't counted, since a rearrangement reached the far half of the cell before the hybrid's own relaxation. A state at a charge of −2 isn't counted, since a carrier is held only weakly or loosely, and a distortion that wasn't calculated might trap it. If they are counted, then by DD-RSH-CAM's own states, at +1, 0, −1, −2 and −3, (+1/−2) lies 0.15 eV above the valence-band top, (−2/−3) lies 0.16 eV above the valence-band top and the uncounted state at a charge of −2 misses being stable by 0.50 eV."]}, "run_times": ["HSE06 single point, with a search for lower states, in our DFT code, 2 runs (72 to 73 atoms): 146 to 204 s each on 8 vCPUs (AMD EPYC, Intel Xeon).", "HSE06 relaxation, with a search for lower states, in our DFT code, 7 runs (72 to 73 atoms): 83 to 1,132 s each on 8 vCPUs (AMD EPYC, Intel Xeon).", "HSE06 band edges of the host in our DFT code, 2 runs (9 atoms): 5 to 23 s each on 16 vCPUs (AMD EPYC, Intel Xeon).", "HSE06 relaxation of the host's own cell in our DFT code (9 atoms): 14 s on 8 vCPUs (AMD EPYC).", "DD-RSH-CAM single point, with a search for lower states, in our DFT code (72 atoms): 238 s on 8 vCPUs (AMD EPYC).", "DD-RSH-CAM relaxation, with a search for lower states, in our DFT code, 7 runs (72 to 73 atoms): 83 to 1,373 s each on 8 vCPUs (AMD EPYC, Intel Xeon).", "DD-RSH-CAM band edges of the host in our DFT code (9 atoms): 10 s on 16 vCPUs (AMD EPYC).", "DD-RSH-CAM relaxation of the host's own cell in our DFT code (9 atoms): 30 s on 8 vCPUs (Intel Xeon).", "DD-RSH-CAM band edges of the host in our DFT code (9 atoms): 13 s on 8 vCPUs (AMD EPYC)."]}